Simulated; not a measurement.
{"formula": "Ba", "space_group": "Im-3m", "property": "the elastic constants, and the bulk, shear and Young's moduli", "method": {"name": "small strains, starting from the crystal as relaxed in rev-vdW-DF2", "program": "VASP 6.6.1", "run_in": "rev-vdW-DF2", "as_run": ["VASP strained the relaxed crystal, in rev-vdW-DF2."], "in_general": "The cell is strained slightly along each independent direction, its atoms are relaxed, and the elastic constants are read from the stresses, in the ground state's own method and magnetic order. The moduli are Hill's means for a dense polycrystal at 0 K. They say how a perfect crystal gives at first, and nothing of when it yields or breaks. Our DFT code, VASP or ABINIT gives the forces and stresses, and our own scripts fit the constants to them. Outside our DFT code they also relax the atoms, and they correct VASP's stress for its cutoff."}, "notes": ["VASP strained the relaxed crystal, in rev-vdW-DF2."], "caution": "Some of these results are doubtful; see the notes after them.", "structure": {"cell": {"a": 4.911}, "sites": [["Ba", "2a", 0, 0, 0]], "relaxed_in": "rev-vdW-DF2", "starting_structure": "a measured one from the Crystallography Open Database"}, "values": {"bulk_modulus_in_GPa": 9, "shear_modulus_in_GPa": 6, "Young's_modulus_in_GPa": 15}, "notes_on_the_results": {"notes": ["Elastic constants in GPa (atoms relaxed under strains of about 2%): C₁₁ = 12.5, C₁₂ = 7.7, C₄₄ = 11.0.", "A polycrystal, by Hill's mean: bulk modulus 9.3 GPa, shear modulus 6.1 GPa, Young's modulus 14.9 GPa, Poisson's ratio 0.23. The crystal is so anisotropic that the mean is only a rough guide, since Reuss's and Voigt's bounds put the shear modulus between 4.6 and 7.6 GPa."]}, "run_times": {"this_calculation": ["The learned potential PET-OMat, finite-difference Hessian to precondition DFT's relaxation, 2 runs (1 atom): 1 s each on 4 vCPUs (AMD EPYC).", "VASP, rev-vdW-DF2 relaxation in a fixed cell for the elastic constants, 2 runs (1 atom, 19×19×19 k-mesh, 1 step): 48 to 65 s each on 16 vCPUs (AMD EPYC).", "Together these used 30 vCPU-minutes."]}}